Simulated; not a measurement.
{"material": "amorphous SiO₂/largely crystalline HfO₂ with an oxide layer of 75% Ca and 25% Sc", "family": "dipole layers between amorphous silica and largely crystalline hafnia", "design": {"dopant": "Ca", "codopant": "Sc", "share": 25}, "added_cations_1e14_per_cm2": {"Ca": 5.44, "Sc": 1.81}, "method": "Learned potentials made this structure. NEP89 quenched the two films, and PET-MAD relaxed them, and then, with every mass set to 25 u, melted the middle of the stack at 5000 K, held it at 3200 K for 4.5 ps, cooled it to 1400 K in 9 ps and then to 100 K, and relaxed it. r²SCAN at 500 eV (PAW, Γ point, dipole correction) then relaxed it for up to 12 steps, towards 0.12 eV/Å. Atoms tagged 0 stayed where the potentials put them, and those tagged 2 moved as one body. The undoped stacks' and crystalline oxides' values were calculated beforehand in the DFT code, with the same PAW files. A threshold shift is the vacuum step of a blank, which is the same stack with a layer of HfO₂, less this stack's.", "check_against_measurements": "This method missed its check: for six elements, differences between mean shifts were 0.32 V off, where 0.25 was allowed and predicting no change gives 0.44. That supports a large change's direction, and not its size. The other quantities are unchecked. No measured shift was compared for Ca. Measured with Sc alone, in other stacks: −0.05 V for a whole film of its oxide, with fixed charge taken out (Adachi et al., ECS Transactions 11(4), 157, 2007).", "limits": "There is no silicon channel, gate metal or fixed charge, and the layer was put at the interface by hand. The potentials have no explicit long-range electrostatics. PET-MAD's energies favour large dipoles more than r²SCAN's do, so it probably exaggerates differences between layers. The slab's free faces can set its gap. The melt's height is fixed by an assumed volume for each oxide, which the added thickness mostly repeats.", "note": "This is one small glass. Its step scatters from glass to glass by 0.6 to 1.2 V, depending on the layer, so only the mean of many is a prediction. A state's shares are as the DFT code divides it among the atoms, and another division would give other shares.", "zero_of_the_shifts": "The blank only adds HfO₂ to HfO₂, which should shift nothing, yet its vacuum step lies 0.26 ± 0.05 V from that of the stack with no layer, for an unknown cause. So the zero of these shifts is unsure by about that much, and those from the blank were mostly more negative than the measured ones.", "threshold_shift_of_all_cells_V": {"mean": -0.64, "standard_error": 0.078, "cells": 128, "mean_from_the_stack_with_no_layer": -0.376}, "r2SCAN": {"vacuum_step_hafnia_less_silica_eV": 0.304, "slab_gap_eV": 3.843, "highest_filled_state_shares": {"Si": 0.0, "O": 0.94, "Hf": 0.03, "Ca": 0.01, "Sc": 0.01}, "lowest_empty_state_shares": {"Si": 0.26, "O": 0.61, "Hf": 0.01, "Ca": 0.07, "Sc": 0.06}, "threshold_shift_V": -1.844, "largest_force_left_eV_per_angstrom": 0.119, "dopants": {"Ca": {"effective_coordination_number": 4.75, "oxygen_bond_angstrom": 2.342, "share_of_its_oxygens_on_Si": 0.59, "share_of_its_oxygens_on_Hf": 0.68}, "Sc": {"effective_coordination_number": 3.43, "oxygen_bond_angstrom": 1.989, "share_of_its_oxygens_on_Si": 0.71, "share_of_its_oxygens_on_Hf": 0.29}}, "Si_O_Si_bridges": 40, "oxygens_on_one_Si": 16, "O_O_bonds": 0}, "structure_from_the_learned_potentials": {"cell_angstrom": [10.5, 10.5, 29.0], "elements": "Si O Si O O O O Si Si Si O Si Si O O O O O Si O O O Si Si O O Si O O Si Si O Si O O O O O Si O O Si O O O O O Si Si O O O O Si Si O O O O O O Si Si O O O O Si O Si O O O Hf Hf O Hf Hf O Hf Hf O O O O O O O O O Hf Hf Hf O O O O O O O Hf Hf Hf Hf O O O O Hf O O O Hf O O Hf O O O O O Hf O O O O O Hf O O O O Hf O Hf Hf Hf Hf O O O O O Hf O O Ca O Sc Ca Ca O O Ca O O Sc O Ca O Ca", "tags": "11111001000011011001110101010110000100111000010100101100000111001011101122211121121121111122211112121112121211111212221211212212111211111211122111111111111111111", "positions_angstrom": [[7.471, 6.814, 9.892], [0.052, 10.36, 12.359], [2.742, 3.658, 10.377], [4.87, 9.963, 10.862], [7.302, 0.16, 9.982], [4.228, 0.771, 6.046], [3.615, 0.023, 8.401], [10.463, 6.985, 10.122], [8.544, 1.323, 6.162], [1.654, 8.799, 6.666], [7.317, 7.693, 6.143], [6.32, 3.353, 6.198], [0.255, 4.369, 11.892], [6.869, 3.124, 10.134], [10.498, 6.438, 8.587], [7.303, 5.579, 10.948], [0.441, 5.769, 11.054], [3.289, 8.769, 6.497], [4.272, 9.977, 7.016], [6.509, 8.073, 10.079], [1.678, 3.41, 11.624], [0.408, 4.575, 13.452], [1.027, 1.058, 5.877], [5.572, 3.304, 9.154], [3.034, 5.487, 8.063], [6.048, 3.155, 15.076], [7.544, 6.204, 6.786], [8.928, 7.409, 10.306], [8.376, 9.32, 8.026], [5.748, 2.801, 13.509], [7.629, 4.012, 11.287], [3.107, 3.1, 7.172], [0.102, 6.146, 7.007], [7.594, 2.522, 5.613], [7.888, 10.376, 5.746], [6.971, 3.614, 12.704], [9.104, 5.886, 6.479], [1.35, 9.315, 8.208], [2.538, 7.791, 13.497], [9.881, 0.085, 9.797], [0.79, 8.364, 10.563], [2.081, 4.222, 7.707], [1.308, 1.248, 7.483], [0.946, 4.78, 6.7], [2.177, 1.953, 5.099], [3.826, 1.458, 17.027], [8.712, 1.345, 7.806], [6.435, 9.517, 10.813], [7.343, 9.203, 6.746], [6.665, 4.953, 6.206], [5.935, 1.225, 13.329], [1.139, 9.95, 5.619], [6.878, 9.304, 12.333], [4.002, 5.823, 9.286], [8.544, 0.18, 8.93], [5.803, 9.532, 7.138], [6.145, 2.661, 7.676], [0.892, 7.412, 6.358], [7.179, 6.339, 8.365], [9.271, 3.78, 11.382], [1.64, 3.604, 9.148], [0.41, 9.975, 10.876], [2.012, 0.276, 8.594], [4.918, 3.121, 5.361], [3.307, 5.169, 10.619], [10.025, 1.533, 5.517], [0.947, 7.672, 13.734], [9.261, 9.681, 16.061], [5.304, 4.894, 8.988], [3.613, 2.255, 5.872], [4.09, 7.398, 9.359], [4.114, 2.796, 9.879], [2.072, 9.638, 22.052], [9.078, 7.966, 23.182], [0.338, 5.53, 21.574], [0.258, 8.858, 19.608], [9.072, 2.616, 20.963], [0.028, 5.152, 17.66], [9.087, 4.54, 22.079], [2.045, 2.669, 16.868], [5.618, 7.889, 19.404], [7.328, 6.721, 23.31], [7.292, 1.473, 17.005], [7.345, 3.587, 20.549], [5.576, 1.574, 22.756], [3.907, 8.96, 19.907], [7.366, 1.032, 20.742], [7.463, 8.911, 19.677], [0.164, 3.521, 16.305], [5.584, 9.809, 18.268], [3.819, 0.239, 22.589], [7.32, 0.238, 22.601], [5.575, 7.975, 23.176], [2.21, 9.765, 18.325], [3.847, 3.648, 20.466], [5.736, 4.262, 17.607], [2.113, 1.741, 19.024], [3.83, 9.161, 23.892], [2.876, 9.102, 14.52], [9.078, 1.57, 22.772], [0.522, 0.292, 18.868], [9.266, 2.22, 16.939], [3.88, 0.34, 18.856], [3.838, 5.533, 21.572], [1.772, 4.249, 18.138], [2.077, 1.574, 22.754], [7.33, 6.273, 19.632], [2.067, 7.067, 21.375], [5.565, 2.474, 16.905], [3.864, 1.103, 20.776], [8.901, 9.837, 17.662], [7.269, 5.862, 15.5], [2.09, 2.659, 20.936], [5.588, 4.547, 22.069], [8.707, 4.131, 17.718], [0.317, 0.236, 22.599], [5.568, 7.066, 21.37], [3.828, 6.719, 23.313], [9.007, 6.804, 17.64], [0.324, 9.156, 23.901], [0.551, 1.185, 17.079], [7.238, 5.676, 17.449], [7.317, 9.159, 23.901], [5.617, 1.786, 18.996], [2.087, 4.544, 22.071], [0.328, 6.715, 23.319], [0.228, 6.162, 19.572], [7.343, 5.531, 21.572], [0.309, 3.576, 20.561], [5.61, 6.935, 17.679], [3.316, 4.091, 15.904], [5.577, 9.639, 22.04], [7.274, 0.312, 18.79], [4.342, 3.589, 13.222], [1.647, 7.677, 15.881], [9.086, 7.7, 19.41], [5.579, 2.654, 20.954], [2.074, 7.97, 23.181], [3.807, 6.419, 19.75], [0.418, 6.182, 15.987], [0.354, 1.036, 20.775], [9.081, 7.063, 21.374], [9.072, 9.634, 22.055], [2.224, 7.936, 19.471], [3.159, 6.565, 14.408], [1.848, 0.2, 10.239], [4.81, 9.85, 13.243], [3.286, 8.158, 12.134], [3.351, 8.861, 10.326], [9.22, 6.669, 14.568], [1.078, 0.192, 14.455], [2.0, 2.13, 14.784], [0.326, 9.14, 16.084], [5.145, 5.325, 14.864], [2.358, 7.148, 17.634], [9.183, 1.638, 18.935], [2.411, 3.839, 14.043], [9.296, 0.71, 15.346], [3.742, 5.323, 17.89], [8.437, 8.823, 14.994], [8.219, 0.123, 13.398]]}, "structure_after_r2SCAN": {"cell_angstrom": [10.5, 10.5, 29.0], "elements": "Si O Si O O O O Si Si Si O Si Si O O O O O Si O O O Si Si O O Si O O Si Si O Si O O O O O Si O O Si O O O O O Si Si O O O O Si Si O O O O O O Si Si O O O O Si O Si O O O Hf Hf O Hf Hf O Hf Hf O O O O O O O O O Hf Hf Hf O O O O O O O Hf Hf Hf Hf O O O O Hf O O O Hf O O Hf O O O O O Hf O O O O O Hf O O O O Hf O Hf Hf Hf Hf O O O O O Hf O O Ca O Sc Ca Ca O O Ca O O Sc O Ca O Ca", "tags": "11111001000011011001110101010110000100111000010100101100000111001011101122211121121121111122211112121112121211111212221211212212111211111211122111111111111111111", "positions_angstrom": [[7.491, 6.837, 9.89], [0.105, 10.431, 12.36], [2.766, 3.66, 10.375], [4.909, 9.998, 10.864], [7.294, 0.186, 9.952], [4.228, 0.771, 6.046], [3.615, 0.023, 8.401], [10.484, 7.003, 10.122], [8.544, 1.323, 6.162], [1.654, 8.799, 6.666], [7.317, 7.693, 6.143], [6.32, 3.353, 6.198], [0.316, 4.395, 11.895], [6.916, 3.145, 10.123], [10.498, 6.438, 8.587], [7.335, 5.591, 10.919], [0.483, 5.792, 11.04], [3.289, 8.769, 6.497], [4.272, 9.977, 7.016], [6.533, 8.095, 10.112], [1.697, 3.402, 11.594], [0.508, 4.634, 13.443], [1.027, 1.058, 5.877], [5.6, 3.31, 9.169], [3.034, 5.487, 8.063], [6.154, 3.258, 15.088], [7.544, 6.204, 6.786], [8.949, 7.436, 10.287], [8.376, 9.32, 8.026], [5.81, 2.901, 13.536], [7.686, 4.037, 11.279], [3.107, 3.1, 7.172], [0.102, 6.146, 7.007], [7.594, 2.522, 5.613], [7.888, 10.376, 5.746], [7.041, 3.656, 12.694], [9.104, 5.886, 6.479], [1.35, 9.315, 8.208], [2.601, 7.883, 13.501], [9.883, 0.086, 9.794], [0.797, 8.39, 10.558], [2.081, 4.222, 7.707], [1.308, 1.248, 7.483], [0.946, 4.78, 6.7], [2.177, 1.953, 5.099], [4.041, 1.647, 17.082], [8.712, 1.345, 7.806], [6.47, 9.552, 10.834], [7.343, 9.203, 6.746], [6.665, 4.953, 6.206], [5.98, 1.32, 13.346], [1.139, 9.95, 5.619], [6.942, 9.391, 12.347], [4.017, 5.83, 9.278], [8.544, 0.18, 8.93], [5.803, 9.532, 7.138], [6.145, 2.661, 7.676], [0.892, 7.412, 6.358], [7.179, 6.339, 8.365], [9.326, 3.814, 11.377], [1.66, 3.597, 9.142], [0.42, 10.0, 10.882], [2.012, 0.276, 8.594], [4.918, 3.121, 5.361], [3.324, 5.172, 10.605], [10.025, 1.533, 5.517], [1.024, 7.748, 13.728], [9.443, 9.866, 16.09], [5.312, 4.891, 8.976], [3.613, 2.255, 5.872], [4.11, 7.406, 9.336], [4.143, 2.797, 9.889], [2.295, 9.81, 22.102], [9.301, 8.139, 23.232], [0.562, 5.702, 21.624], [0.459, 9.031, 19.632], [9.301, 2.794, 21.026], [0.224, 5.317, 17.704], [9.311, 4.713, 22.129], [2.246, 2.83, 16.934], [5.84, 8.088, 19.459], [7.552, 6.894, 23.36], [7.504, 1.657, 17.037], [7.57, 3.766, 20.606], [5.799, 1.747, 22.806], [4.125, 9.159, 19.958], [7.589, 1.211, 20.792], [7.701, 9.097, 19.708], [0.379, 3.691, 16.359], [5.802, 10.009, 18.329], [4.042, 0.412, 22.639], [7.543, 0.411, 22.65], [5.799, 8.148, 23.225], [2.421, 9.956, 18.381], [4.073, 3.835, 20.51], [5.917, 4.475, 17.561], [2.319, 1.923, 19.068], [4.054, 9.334, 23.942], [2.946, 9.232, 14.472], [9.302, 1.743, 22.822], [0.724, 0.469, 18.914], [9.476, 2.386, 16.978], [4.089, 0.529, 18.913], [4.062, 5.706, 21.622], [1.969, 4.423, 18.192], [2.301, 1.747, 22.804], [7.551, 6.445, 19.667], [2.29, 7.24, 21.425], [5.781, 2.641, 16.971], [4.077, 1.293, 20.83], [9.116, 10.067, 17.685], [7.438, 6.017, 15.534], [2.315, 2.835, 20.993], [5.812, 4.72, 22.119], [8.894, 4.308, 17.725], [0.541, 0.409, 22.649], [5.792, 7.239, 21.42], [4.051, 6.892, 23.363], [9.216, 6.984, 17.664], [0.547, 9.329, 23.95], [0.755, 1.336, 17.105], [7.437, 5.871, 17.489], [7.541, 9.332, 23.95], [5.84, 1.987, 19.043], [2.311, 4.717, 22.12], [0.552, 6.888, 23.369], [0.411, 6.319, 19.614], [7.567, 5.704, 21.622], [0.534, 3.754, 20.617], [5.827, 7.147, 17.729], [3.454, 4.284, 15.945], [5.8, 9.812, 22.09], [7.496, 0.497, 18.845], [4.426, 3.715, 13.246], [1.832, 7.827, 15.927], [9.305, 7.847, 19.462], [5.805, 2.834, 21.02], [2.298, 8.142, 23.23], [4.026, 6.617, 19.797], [0.615, 6.339, 16.025], [0.569, 1.209, 20.825], [9.304, 7.236, 21.424], [9.295, 9.806, 22.104], [2.446, 8.132, 19.528], [3.275, 6.706, 14.443], [1.854, 0.215, 10.229], [4.853, 9.957, 13.25], [3.34, 8.204, 12.12], [3.4, 8.884, 10.327], [9.378, 6.854, 14.645], [1.202, 0.386, 14.462], [2.185, 2.277, 14.838], [0.49, 9.288, 16.072], [5.303, 5.454, 14.967], [2.541, 7.342, 17.682], [9.407, 1.841, 18.979], [2.53, 4.01, 14.128], [9.482, 0.879, 15.345], [3.926, 5.503, 17.954], [8.564, 9.01, 15.06], [8.27, 0.227, 13.471]]}, "run_times": ["melt and quench of 2 cells with the learned potential PET-MAD, 64 runs (161 atoms): 2,062 to 7,058 s each on 4 vCPUs (AMD EPYC, Intel Xeon).", "r²SCAN relaxation, 128 runs (161 atoms): 92 to 856 s each on 16 vCPUs (AMD EPYC, Intel Xeon).", "HSE06 single point, 4 runs (161 atoms): 427 to 442 s each on 16 vCPUs (AMD EPYC)."]}